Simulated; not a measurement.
{"material": "amorphous AlTaO₄ on GaAs", "family": "amorphous insulators on silicon, germanium and other cubic channels", "design": {"channel": "GaAs", "host": "Al", "guest": "Ta", "share": 0.5, "nitrogen": 0}, "what": "one periodic stack of amorphous AlTaO₄ and GaAs(001), with two interfaces", "formula": "Al23Ga48Ta23As40O104", "method": "A stack is periodic, with two abrupt interfaces on GaAs(001), and has no native oxide, interlayer, hydrogen or fixed charge. Both of the channel's faces end in Ga. The insulator has just enough extra anions to take the electrons of the faces' cut bonds. The insulator was melted and quenched between the faces by the learned potential PET-MAD, with every mass set to 25 u, under restraints that keep the channel whole, its back bonds free of anions, the anions apart and the film unpolarised. Then r²SCAN relaxed it for up to about eight steps at one k-point, with the channel's inner planes held, and lined up the two sides by the potentials at their atoms. The insulator's edges are medians over 6 cells of the glass alone, which PET-MAD quenched and r²SCAN relaxed. They are from PBE0 with 1/ε∞ of exact exchange, in one snapshot of PET-MAD's zero-point and 300 K vibrations. The channel's edges are HSE06's at r²SCAN's lattice, with the valence edge raised as spin–orbit coupling raises r²SCAN's. The code is our DFT code, but for the channel's lattice and spin–orbit shift and the glass's ε∞, which are VASP's.", "check_against_measurements": {"summary": "This method failed its check, against internal photoemission from one group on 12 channels and photoemission from seven groups on silicon. Between channels, a change in the insulator's conduction edge over the channel's valence edge was 0.68 eV off (root mean square), where 0.5 was allowed and predicting no change gives 0.70. A change of insulator was 0.69 eV off for electrons, against 0.64, and 0.87 for holes, against 0.92. Without silica, both were about twice as far off as predicting no change. Against internal photoemission, the conduction edges of insulators other than silica lay 0.5 eV too low on silicon, on average, and 0.5 eV too high on germanium. Barriers for holes were 0.7 eV too high on average, and Al₂O₃'s and HfO₂'s on silicon 0.9 to 2.3 eV too high. Nine of the alloy channels weren't compared, SiGe among them. The channel's gap, which the barrier for electrons subtracts, is unchecked, as are the density, the permittivity and the bonds.", "properties": {}}, "caveats": ["The potential feels no long-range field, and it sets where the ions near the interface end up, and so the interface's dipole. Melting eight pairs again in r²SCAN moved their mean barriers by up to 0.7 eV, and the standard errors leave that out.", "A stack has a gap if r²SCAN gives it over 0.3 eV at its one k-point. The others are averaged in, and the mean is unsound if they are the majority.", "By our own rule, a cell is partly crystallised if its cations' strongest Bragg peak is over half a perfect crystal's. Glassy ones have 0.15 to 0.4 of it, and some lie between.", "The hybrid's gaps of these glasses can miss those of real films by about 2 eV either way. Silica's is 9.9 eV against a measured 8.9 (Afanas'ev and Stesmans, 2000)."], "against_photoemission": "This very pair wasn't compared. In the check's Al₂O₃ on GaAs, the insulator's conduction edge over the channel's valence edge is 0.12 eV below one group's measured value, and the barrier for holes is 1.19 eV above what follows from that group's gap of the insulator. In the check's AlLaO₃ on GaAs, the insulator's conduction edge over the channel's valence edge is 0.48 eV above one group's measured value, and the barrier for holes is 0.13 eV below what follows from that group's gap of the insulator. This design may miss by another amount.", "this_stack": {"electron_barrier_ev": 2.064, "hole_barrier_ev": 3.065, "r2scan_gap_at_one_k_point_ev": 1.289}, "mean_of_all_stacks": {"electron_barrier_ev": 1.61, "hole_barrier_ev": 3.52, "percent_with_a_gap": 100.0}, "partly_crystallised": false, "strongest_bragg_peak_of_the_cations": 0.202, "mean_atom_of_the_channel_faces": {"bonds_to_insulator_anions": 1.938, "bonds_to_insulator_cations": 0.25, "bonds_along_the_face": 0.0, "share_with_under_four_bonds": 0.125}, "largest_force_left_ev_angstrom": 0.598, "quench_ps": 13.8, "structure_from_learned_potential": {"lattice_angstrom": [[11.336, 0.0, 0.0], [0.0, 11.336, 0.0], [0.0, 0.0, 33.696]], "sites_fractional": [["Ga", 0.0138, 0.0253, 0.4161], ["Ga", 0.2312, 0.2512, 0.4206], ["Ga", 0.031, 0.518, 0.4237], ["Ga", 0.2193, 0.7276, 0.4167], ["Ga", 0.5041, 0.0194, 0.4236], ["Ga", 0.7196, 0.2317, 0.4337], ["Ga", 0.5313, 0.5197, 0.4209], ["Ga", 0.7521, 0.7263, 0.4228], ["As", 0.1246, 0.38, 0.3769], ["As", 0.3717, 0.1299, 0.3805], ["As", 0.1175, 0.8746, 0.3766], ["As", 0.3792, 0.625, 0.3809], ["As", 0.6288, 0.3669, 0.3816], ["As", 0.8618, 0.131, 0.3803], ["As", 0.6243, 0.8719, 0.3848], ["As", 0.8793, 0.6142, 0.3793], ["Ga", 0.9953, 0.2485, 0.3374], ["Ga", 0.2496, 0.9993, 0.3371], ["Ga", 0.9933, 0.7472, 0.3363], ["Ga", 0.2552, 0.4997, 0.3368], ["Ga", 0.4996, 0.2513, 0.3375], ["Ga", 0.7499, 0.9974, 0.3384], ["Ga", 0.501, 0.7533, 0.3384], ["Ga", 0.7512, 0.4949, 0.3376], ["As", 0.125, 0.125, 0.2944], ["As", 0.375, 0.375, 0.2944], ["As", 0.125, 0.625, 0.2944], ["As", 0.375, 0.875, 0.2944], ["As", 0.625, 0.125, 0.2944], ["As", 0.875, 0.375, 0.2944], ["As", 0.625, 0.625, 0.2944], ["As", 0.875, 0.875, 0.2944], ["Ga", 0.0, 0.0, 0.2523], ["Ga", 0.25, 0.25, 0.2523], ["Ga", 0.0, 0.5, 0.2523], ["Ga", 0.25, 0.75, 0.2523], ["Ga", 0.5, 0.0, 0.2523], ["Ga", 0.75, 0.25, 0.2523], ["Ga", 0.5, 0.5, 0.2523], ["Ga", 0.75, 0.75, 0.2523], ["As", 0.125, 0.375, 0.2103], ["As", 0.375, 0.125, 0.2103], ["As", 0.125, 0.875, 0.2103], ["As", 0.375, 0.625, 0.2103], ["As", 0.625, 0.375, 0.2103], ["As", 0.875, 0.125, 0.2103], ["As", 0.625, 0.875, 0.2103], ["As", 0.875, 0.625, 0.2103], ["Ga", 0.0, 0.25, 0.1682], ["Ga", 0.25, 0.0, 0.1682], ["Ga", 0.0, 0.75, 0.1682], ["Ga", 0.25, 0.5, 0.1682], ["Ga", 0.5, 0.25, 0.1682], ["Ga", 0.75, 0.0, 0.1682], ["Ga", 0.5, 0.75, 0.1682], ["Ga", 0.75, 0.5, 0.1682], ["As", 0.125, 0.125, 0.1262], ["As", 0.375, 0.375, 0.1262], ["As", 0.125, 0.625, 0.1262], ["As", 0.375, 0.875, 0.1262], ["As", 0.625, 0.125, 0.1262], ["As", 0.875, 0.375, 0.1262], ["As", 0.625, 0.625, 0.1262], ["As", 0.875, 0.875, 0.1262], ["Ga", 0.0035, 0.9973, 0.0835], ["Ga", 0.248, 0.249, 0.0832], ["Ga", 0.9967, 0.5036, 0.0837], ["Ga", 0.2452, 0.7541, 0.0842], ["Ga", 0.4931, 0.0092, 0.0854], ["Ga", 0.7465, 0.2549, 0.0852], ["Ga", 0.4938, 0.5053, 0.0853], ["Ga", 0.7488, 0.7563, 0.0841], ["As", 0.1307, 0.381, 0.0424], ["As", 0.3784, 0.1332, 0.0368], ["As", 0.1243, 0.871, 0.0353], ["As", 0.3747, 0.6364, 0.0441], ["As", 0.6163, 0.3804, 0.0437], ["As", 0.8755, 0.1269, 0.0457], ["As", 0.6224, 0.8927, 0.0459], ["As", 0.8784, 0.6371, 0.0414], ["Ga", 0.976, 0.278, 0.0095], ["Ga", 0.298, 0.9592, 0.0037], ["Ga", 0.0272, 0.7152, 0.9924], ["Ga", 0.2476, 0.5204, 0.0015], ["Ga", 0.5196, 0.2526, 0.9949], ["Ga", 0.7309, 0.0316, 0.0042], ["Ga", 0.5007, 0.7685, 0.0053], ["Ga", 0.7135, 0.5405, 0.0097], ["O", 0.8331, 0.7182, 0.8103], ["O", 0.0051, 0.7828, 0.6913], ["Ta", 0.8685, 0.1144, 0.7468], ["O", 0.4894, 0.068, 0.9176], ["Al", 0.526, 0.4419, 0.8096], ["O", 0.1266, 0.1369, 0.4387], ["O", 0.4412, 0.0109, 0.726], ["O", 0.8083, 0.9212, 0.9727], ["O", 0.1305, 0.5232, 0.6618], ["O", 0.2049, 0.7801, 0.5279], ["O", 0.4948, 0.0555, 0.8011], ["O", 0.2811, 0.8384, 0.6715], ["Al", 0.7934, 0.8546, 0.7937], ["O", 0.9005, 0.4762, 0.9065], ["O", 0.451, 0.7621, 0.7303], ["O", 0.7456, 0.6876, 0.72], ["O", 0.9046, 0.4742, 0.8172], ["O", 0.6141, 0.6598, 0.5272], ["Ta", 0.4413, 0.1626, 0.7511], ["O", 0.3685, 0.4873, 0.8164], ["Ta", 0.9054, 0.6613, 0.7074], ["O", 0.9648, 0.1345, 0.6103], ["Ta", 0.5946, 0.8208, 0.5336], ["O", 0.5137, 0.2665, 0.7159], ["O", 0.4024, 0.874, 0.9712], ["O", 0.1334, 0.548, 0.5737], ["Al", 0.4935, 0.4031, 0.6889], ["Al", 0.9058, 0.6243, 0.9083], ["O", 0.0796, 0.008, 0.6735], ["O", 0.9041, 0.9028, 0.8892], ["Ta", 0.0958, 0.931, 0.7779], ["Ta", 0.1782, 0.3856, 0.6867], ["O", 0.5685, 0.0288, 0.5403], ["O", 0.5491, 0.5345, 0.7104], ["O", 0.6436, 0.8538, 0.5837], ["O", 0.9459, 0.8941, 0.6141], ["O", 0.5081, 0.3836, 0.8642], ["Al", 0.7427, 0.0914, 0.8559], ["O", 0.4962, 0.4613, 0.4734], ["Al", 0.9563, 0.7656, 0.5849], ["O", 0.1713, 0.8574, 0.8952], ["O", 0.0272, 0.2233, 0.5144], ["O", 0.6539, 0.6077, 0.448], ["Al", 0.0296, 0.8122, 0.8959], ["O", 0.8046, 0.227, 0.8439], ["Ta", 0.012, 0.5468, 0.6179], ["O", 0.7291, 0.5038, 0.9575], ["O", 0.4619, 0.9463, 0.6233], ["Al", 0.3407, 0.8507, 0.6214], ["O", 0.8265, 0.5193, 0.5093], ["O", 0.9936, 0.9915, 0.4724], ["O", 0.1297, 0.5639, 0.8254], ["Al", 0.3531, 0.8795, 0.7181], ["Al", 0.4653, 0.0679, 0.858], ["O", 0.732, 0.0441, 0.6185], ["Ta", 0.9708, 0.6231, 0.8107], ["O", 0.3148, 0.583, 0.8952], ["O", 0.1171, 0.3619, 0.7369], ["O", 0.8612, 0.009, 0.5438], ["Al", 0.2616, 0.885, 0.8551], ["Ta", 0.7696, 0.8842, 0.9213], ["O", 0.2858, 0.835, 0.4514], ["O", 0.3475, 0.4504, 0.9672], ["O", 0.6002, 0.8396, 0.9258], ["Ta", 0.278, 0.6031, 0.8422], ["O", 0.2788, 0.3235, 0.469], ["O", 0.9873, 0.6836, 0.8687], ["O", 0.4519, 0.2982, 0.7939], ["O", 0.9749, 0.7385, 0.9414], ["O", 0.3463, 0.7111, 0.5969], ["O", 0.0556, 0.7825, 0.7952], ["Al", 0.142, 0.2345, 0.7656], ["O", 0.4049, 0.9234, 0.8729], ["O", 0.6182, 0.4297, 0.55], ["Ta", 0.5817, 0.6679, 0.7416], ["O", 0.6519, 0.8352, 0.7695], ["Ta", 0.1111, 0.8663, 0.6493], ["Ta", 0.6716, 0.5144, 0.5014], ["Al", 0.8112, 0.3881, 0.9342], ["Al", 0.6167, 0.9822, 0.781], ["Al", 0.6097, 0.1676, 0.9243], ["O", 0.6751, 0.3874, 0.8156], ["O", 0.8659, 0.3199, 0.5491], ["O", 0.8931, 0.141, 0.6939], ["Al", 0.0914, 0.1082, 0.4887], ["O", 0.6378, 0.1413, 0.9781], ["O", 0.1312, 0.6253, 0.4435], ["O", 0.7244, 0.9704, 0.8242], ["O", 0.7031, 0.8849, 0.4988], ["O", 0.2064, 0.9167, 0.6068], ["O", 0.8893, 0.6293, 0.593], ["O", 0.8689, 0.2656, 0.7671], ["Al", 0.5242, 0.1142, 0.4988], ["O", 0.9875, 0.3881, 0.6085], ["O", 0.1724, 0.2632, 0.5751], ["O", 0.7122, 0.3629, 0.474], ["O", 0.5626, 0.5843, 0.7883], ["O", 0.8472, 0.1949, 0.4663], ["O", 0.7063, 0.0799, 0.753], ["O", 0.5304, 0.5608, 0.9164], ["Al", 0.8257, 0.3446, 0.8088], ["Al", 0.6484, 0.63, 0.9369], ["O", 0.5368, 0.1864, 0.5985], ["Al", 0.651, 0.3083, 0.8607], ["O", 0.974, 0.5985, 0.7521], ["O", 0.4289, 0.8384, 0.5309], ["O", 0.5971, 0.1589, 0.8623], ["Ta", 0.3806, 0.3881, 0.5054], ["O", 0.9475, 0.7903, 0.534], ["O", 0.4288, 0.0082, 0.4753], ["Ta", 0.5228, 0.3485, 0.5867], ["O", 0.0807, 0.721, 0.6158], ["O", 0.2058, 0.0303, 0.5116], ["O", 0.9082, 0.5537, 0.6673], ["O", 0.3417, 0.154, 0.8526], ["O", 0.8808, 0.3107, 0.9714], ["Ta", 0.4151, 0.4423, 0.9164], ["O", 0.289, 0.3639, 0.8867], ["O", 0.9892, 0.4171, 0.4631], ["O", 0.2186, 0.901, 0.744], ["O", 0.3782, 0.3893, 0.5669], ["O", 0.6029, 0.1283, 0.4528], ["O", 0.4733, 0.25, 0.5162], ["O", 0.904, 0.946, 0.7693], ["O", 0.1301, 0.6026, 0.9814], ["O", 0.5353, 0.4034, 0.6377], ["O", 0.1789, 0.9761, 0.8223], ["O", 0.3266, 0.5507, 0.5192], ["O", 0.3021, 0.757, 0.8284], ["Ta", 0.8809, 0.3355, 0.4943], ["Ta", 0.5837, 0.0241, 0.5968], ["O", 0.7291, 0.0454, 0.9067], ["O", 0.119, 0.2508, 0.6634], ["O", 0.1751, 0.2908, 0.8125], ["Al", 0.4673, 0.9178, 0.9223], ["Al", 0.8684, 0.0163, 0.5953], ["O", 0.7055, 0.2968, 0.9106], ["Ta", 0.2525, 0.647, 0.5565], ["Ta", 0.2996, 0.9008, 0.5], ["Al", 0.0141, 0.14, 0.6613], ["O", 0.7672, 0.7025, 0.9131], ["O", 0.616, 0.6674, 0.9876], ["O", 0.8581, 0.802, 0.4539], ["O", 0.048, 0.108, 0.763], ["Ta", 0.3207, 0.3051, 0.8357], ["O", 0.4981, 0.2951, 0.9426], ["O", 0.3386, 0.3999, 0.6887], ["Ta", 0.0187, 0.2576, 0.5733], ["Ta", 0.8771, 0.8967, 0.5005], ["O", 0.2823, 0.1836, 0.7491]]}, "structure_after_r2scan": {"lattice_angstrom": [[11.336, 0.0, 0.0], [0.0, 11.336, 0.0], [0.0, 0.0, 33.696]], "sites_fractional": [["Ga", 0.0114, 0.0205, 0.4124], ["Ga", 0.2281, 0.2435, 0.4197], ["Ga", 0.0294, 0.5213, 0.417], ["Ga", 0.2225, 0.7272, 0.4164], ["Ga", 0.5004, 0.0153, 0.425], ["Ga", 0.7133, 0.2319, 0.4335], ["Ga", 0.5115, 0.5078, 0.4246], ["Ga", 0.7382, 0.7196, 0.4203], ["As", 0.1253, 0.3749, 0.3751], ["As", 0.3698, 0.1244, 0.3803], ["As", 0.1196, 0.8717, 0.3757], ["As", 0.3759, 0.6197, 0.3805], ["As", 0.6187, 0.3655, 0.3817], ["As", 0.8588, 0.1307, 0.3797], ["As", 0.6188, 0.8721, 0.384], ["As", 0.8716, 0.6123, 0.3771], ["Ga", 0.9929, 0.2461, 0.337], ["Ga", 0.2489, 0.9975, 0.3366], ["Ga", 0.9913, 0.7453, 0.3362], ["Ga", 0.2537, 0.4985, 0.3361], ["Ga", 0.4966, 0.2481, 0.3374], ["Ga", 0.7478, 0.9961, 0.3382], ["Ga", 0.4983, 0.7501, 0.3386], ["Ga", 0.7443, 0.4895, 0.3373], ["As", 0.125, 0.125, 0.2944], ["As", 0.375, 0.375, 0.2944], ["As", 0.125, 0.625, 0.2944], ["As", 0.375, 0.875, 0.2944], ["As", 0.625, 0.125, 0.2944], ["As", 0.875, 0.375, 0.2944], ["As", 0.625, 0.625, 0.2944], ["As", 0.875, 0.875, 0.2944], ["Ga", 0.0, 0.0, 0.2523], ["Ga", 0.25, 0.25, 0.2523], ["Ga", 0.0, 0.5, 0.2523], ["Ga", 0.25, 0.75, 0.2523], ["Ga", 0.5, 0.0, 0.2523], ["Ga", 0.75, 0.25, 0.2523], ["Ga", 0.5, 0.5, 0.2523], ["Ga", 0.75, 0.75, 0.2523], ["As", 0.125, 0.375, 0.2103], ["As", 0.375, 0.125, 0.2103], ["As", 0.125, 0.875, 0.2103], ["As", 0.375, 0.625, 0.2103], ["As", 0.625, 0.375, 0.2103], ["As", 0.875, 0.125, 0.2103], ["As", 0.625, 0.875, 0.2103], ["As", 0.875, 0.625, 0.2103], ["Ga", 0.0, 0.25, 0.1682], ["Ga", 0.25, 0.0, 0.1682], ["Ga", 0.0, 0.75, 0.1682], ["Ga", 0.25, 0.5, 0.1682], ["Ga", 0.5, 0.25, 0.1682], ["Ga", 0.75, 0.0, 0.1682], ["Ga", 0.5, 0.75, 0.1682], ["Ga", 0.75, 0.5, 0.1682], ["As", 0.125, 0.125, 0.1262], ["As", 0.375, 0.375, 0.1262], ["As", 0.125, 0.625, 0.1262], ["As", 0.375, 0.875, 0.1262], ["As", 0.625, 0.125, 0.1262], ["As", 0.875, 0.375, 0.1262], ["As", 0.625, 0.625, 0.1262], ["As", 0.875, 0.875, 0.1262], ["Ga", 0.0065, 0.9948, 0.0835], ["Ga", 0.2498, 0.2479, 0.0832], ["Ga", 0.9996, 0.5012, 0.0834], ["Ga", 0.2484, 0.7504, 0.0835], ["Ga", 0.4966, 0.0054, 0.085], ["Ga", 0.7491, 0.2525, 0.0854], ["Ga", 0.4949, 0.5035, 0.0849], ["Ga", 0.7526, 0.7531, 0.0841], ["As", 0.134, 0.3798, 0.0412], ["As", 0.3834, 0.1317, 0.0366], ["As", 0.1262, 0.8663, 0.0344], ["As", 0.3754, 0.6302, 0.042], ["As", 0.6197, 0.3778, 0.0436], ["As", 0.8801, 0.1266, 0.0456], ["As", 0.627, 0.8879, 0.045], ["As", 0.8836, 0.6356, 0.0402], ["Ga", 0.9807, 0.2747, 0.008], ["Ga", 0.3019, 0.9564, 0.0053], ["Ga", 0.0329, 0.7097, 0.9896], ["Ga", 0.2501, 0.514, 0.9976], ["Ga", 0.5267, 0.2491, 0.9946], ["Ga", 0.7398, 0.0262, 0.0048], ["Ga", 0.5069, 0.7608, 0.0048], ["Ga", 0.72, 0.5354, 0.0096], ["O", 0.858, 0.7245, 0.804], ["O", 0.0294, 0.7685, 0.6762], ["Ta", 0.9091, 0.1225, 0.7383], ["O", 0.501, 0.074, 0.9211], ["Al", 0.5485, 0.4551, 0.8016], ["O", 0.1199, 0.1312, 0.4368], ["O", 0.4448, 0.0199, 0.707], ["O", 0.8184, 0.9207, 0.9716], ["O", 0.1557, 0.5187, 0.653], ["O", 0.2093, 0.7585, 0.5252], ["O", 0.531, 0.0731, 0.7807], ["O", 0.2969, 0.8323, 0.6623], ["Al", 0.8242, 0.8617, 0.787], ["O", 0.9012, 0.475, 0.9015], ["O", 0.4775, 0.7745, 0.7216], ["O", 0.7737, 0.6925, 0.713], ["O", 0.9197, 0.4767, 0.8111], ["O", 0.6005, 0.6596, 0.5262], ["Ta", 0.4632, 0.1584, 0.737], ["O", 0.3991, 0.5053, 0.8169], ["Ta", 0.932, 0.6585, 0.7026], ["O", 0.007, 0.1439, 0.5964], ["Ta", 0.5963, 0.823, 0.5328], ["O", 0.5476, 0.2716, 0.7081], ["O", 0.4075, 0.8742, 0.972], ["O", 0.1188, 0.5058, 0.5696], ["Al", 0.5253, 0.4114, 0.685], ["Al", 0.9104, 0.6225, 0.9051], ["O", 0.1048, 0.0091, 0.6586], ["O", 0.9055, 0.8987, 0.8856], ["Ta", 0.1236, 0.9307, 0.774], ["Ta", 0.2123, 0.3826, 0.6778], ["O", 0.5848, 0.0266, 0.5397], ["O", 0.5765, 0.5459, 0.7048], ["O", 0.6717, 0.8496, 0.579], ["O", 0.9771, 0.8915, 0.6025], ["O", 0.5155, 0.3676, 0.8627], ["Al", 0.7545, 0.0885, 0.8531], ["O", 0.4859, 0.4566, 0.4775], ["Al", 0.9653, 0.7525, 0.5783], ["O", 0.1726, 0.8612, 0.8917], ["O", 0.0255, 0.2004, 0.5161], ["O", 0.635, 0.6083, 0.4452], ["Al", 0.0329, 0.8113, 0.8928], ["O", 0.8109, 0.2274, 0.8407], ["Ta", 0.0165, 0.5294, 0.6174], ["O", 0.7429, 0.4937, 0.9578], ["O", 0.4895, 0.9299, 0.6186], ["Al", 0.3659, 0.8369, 0.6132], ["O", 0.8098, 0.5257, 0.5002], ["O", 0.9899, 0.9777, 0.4667], ["O", 0.148, 0.566, 0.8247], ["Al", 0.3693, 0.8813, 0.7078], ["Al", 0.4688, 0.0793, 0.8688], ["O", 0.7685, 0.044, 0.6108], ["Ta", 0.9914, 0.6242, 0.8073], ["O", 0.3305, 0.5859, 0.8975], ["O", 0.1355, 0.3542, 0.725], ["O", 0.8721, 0.9994, 0.5357], ["Al", 0.2724, 0.8874, 0.8543], ["Ta", 0.7769, 0.8805, 0.9208], ["O", 0.301, 0.8226, 0.4523], ["O", 0.3505, 0.4392, 0.9643], ["O", 0.6085, 0.8489, 0.9256], ["Ta", 0.2954, 0.6036, 0.8444], ["O", 0.2835, 0.3122, 0.4658], ["O", 0.9933, 0.6819, 0.8658], ["O", 0.4685, 0.3218, 0.7855], ["O", 0.9789, 0.7372, 0.9383], ["O", 0.3525, 0.6892, 0.5935], ["O", 0.083, 0.7846, 0.7933], ["Al", 0.1709, 0.2403, 0.7587], ["O", 0.4084, 0.934, 0.8766], ["O", 0.6377, 0.4187, 0.5479], ["Ta", 0.6086, 0.6814, 0.7349], ["O", 0.6831, 0.8447, 0.7618], ["Ta", 0.1323, 0.8642, 0.6377], ["Ta", 0.6474, 0.5145, 0.5], ["Al", 0.8236, 0.3823, 0.9314], ["Al", 0.6575, 0.9959, 0.7707], ["Al", 0.63, 0.168, 0.9262], ["O", 0.6891, 0.3922, 0.8141], ["O", 0.9224, 0.37, 0.543], ["O", 0.9471, 0.162, 0.6864], ["Al", 0.0837, 0.0911, 0.4865], ["O", 0.6522, 0.1417, 0.979], ["O", 0.1243, 0.6267, 0.4398], ["O", 0.754, 0.982, 0.8155], ["O", 0.6999, 0.8718, 0.4933], ["O", 0.2344, 0.904, 0.5956], ["O", 0.897, 0.6259, 0.5963], ["O", 0.8883, 0.2645, 0.7643], ["Al", 0.5228, 0.111, 0.5], ["O", 0.9979, 0.3657, 0.6136], ["O", 0.2122, 0.304, 0.544], ["O", 0.7034, 0.3666, 0.4697], ["O", 0.5893, 0.5963, 0.7812], ["O", 0.8445, 0.2065, 0.4662], ["O", 0.7515, 0.073, 0.7381], ["O", 0.5458, 0.5476, 0.9127], ["Al", 0.839, 0.3453, 0.8058], ["Al", 0.66, 0.6136, 0.9361], ["O", 0.5586, 0.1786, 0.5994], ["Al", 0.66, 0.3015, 0.8572], ["O", 0.0041, 0.6085, 0.7484], ["O", 0.4291, 0.8478, 0.5367], ["O", 0.606, 0.148, 0.8581], ["Ta", 0.3478, 0.3648, 0.5134], ["O", 0.9404, 0.7675, 0.5277], ["O", 0.4301, 0.0017, 0.4767], ["Ta", 0.5454, 0.3429, 0.5869], ["O", 0.1055, 0.705, 0.6001], ["O", 0.1992, 0.0134, 0.5087], ["O", 0.9292, 0.532, 0.6692], ["O", 0.3636, 0.1572, 0.8445], ["O", 0.9014, 0.2988, 0.9652], ["Ta", 0.4241, 0.4354, 0.914], ["O", 0.301, 0.3743, 0.8793], ["O", 0.9831, 0.4148, 0.4551], ["O", 0.2394, 0.8982, 0.7372], ["O", 0.3985, 0.3914, 0.5745], ["O", 0.5981, 0.1269, 0.453], ["O", 0.4658, 0.2412, 0.5202], ["O", 0.9389, 0.948, 0.7621], ["O", 0.132, 0.5949, 0.9764], ["O", 0.5754, 0.4061, 0.6355], ["O", 0.2072, 0.979, 0.818], ["O", 0.3058, 0.5299, 0.5224], ["O", 0.3222, 0.7574, 0.8313], ["Ta", 0.8726, 0.3575, 0.4888], ["Ta", 0.6116, 0.0201, 0.5958], ["O", 0.7389, 0.0441, 0.9045], ["O", 0.1774, 0.2471, 0.6486], ["O", 0.207, 0.3059, 0.8036], ["Al", 0.474, 0.9209, 0.9254], ["Al", 0.9035, 0.0224, 0.5855], ["O", 0.7165, 0.2915, 0.9077], ["Ta", 0.2359, 0.632, 0.5599], ["Ta", 0.3003, 0.8876, 0.5017], ["Al", 0.0547, 0.1524, 0.6486], ["O", 0.7703, 0.698, 0.9121], ["O", 0.62, 0.6582, 0.9853], ["O", 0.8554, 0.798, 0.4461], ["O", 0.08, 0.1118, 0.7585], ["Ta", 0.3513, 0.3123, 0.8286], ["O", 0.5116, 0.2921, 0.9422], ["O", 0.3696, 0.4107, 0.6835], ["Ta", 0.0553, 0.2898, 0.5632], ["Ta", 0.8746, 0.88, 0.4953], ["O", 0.3053, 0.1902, 0.7402]]}, "definitions": "The barrier for holes is the channel's valence edge less the insulator's, and that for electrons is the insulator's conduction edge less the channel's. By our own rule, the glass's valence edge passes over one filled level for every 20 anions, which in oxides usually puts it 0.2 to 0.7 eV under the highest, and with nitrogen can put it further. Its conduction edge passes over up to as many empty levels that are spread over fewer than ten atoms.", "run_times": ["r²SCAN and HSE06 on the channel's crystal in our DFT code (8 atoms): 46 s on 16 vCPUs (Intel Xeon).", "melt, quench and vibrations of the glass with PET-MAD, 6 runs (108 atoms): 1,697 to 1,790 s each on 4 vCPUs (AMD EPYC).", "r²SCAN relaxation of the glass in our DFT code, 6 runs (108 atoms): 125 to 575 s each on 16 vCPUs (AMD EPYC).", "levels of the glass in our DFT code, once with HSE06 and twice with dielectric-dependent PBE0, 6 runs (108 atoms): 189 to 618 s each on 16 vCPUs (AMD EPYC, Intel Xeon).", "melt and quench of the insulator on the channel with PET-MAD, 10 runs (238 atoms): 614 to 1,431 s each on 16 vCPUs (AMD EPYC, Intel Xeon).", "r²SCAN relaxation of the stack in our DFT code, 10 runs (238 atoms): 242 to 661 s each on 16 vCPUs (AMD EPYC, Intel Xeon)."]}